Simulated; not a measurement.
{"formula": "Na2Ba(SeO3)2", "space_group": "P-1", "property": "spin–orbit splittings at the band edges", "method": {"name": "r²SCAN with spin–orbit coupling", "program": "our DFT code", "known_error": "In our tests on 11 semiconductors with no atom heavier than tellurium, r²SCAN's split-off energies were typically 5% under the measured ones (in Carrier and Wei, arXiv:cond-mat/0403409), while its gaps are usually too narrow, and its spin splittings have had only one test against measurement (Sakano et al., arXiv:1205.3005)."}, "notes": ["The bands, and so the gap, were made self-consistent with spin–orbit coupling, with no atom moved.", "The crystal has an inversion, which with time reversal keeps every level twofold, so no band's spins are split.", "Coordinates of k are in the reciprocal axes of the conventional cell.", "The remaining notes are on the crystal's structure and ground state.", "The gap in r²SCAN is typically 20 to 30% too narrow, by our tests."], "structure": {"cell": {"a": 4.728, "b": 5.805, "c": 7.69, "alpha": 79.73, "beta": 73.66, "gamma": 67.41}, "sites": [["Na", "2i", 0.4918, 0.6865, 0.3239], ["Ba", "1a", 0, 0, 0], ["Se", "2i", 0.161, 0.2911, 0.3379], ["O", "2i", 0.1169, 0.5772, 0.221], ["O", "2i", 0.1995, 0.7271, 0.6342], ["O", "2i", 0.3847, 0.0839, 0.1774]], "relaxed_in": "r²SCAN", "starting_structure": "a calculated one from the Alexandria database"}, "values": {"r²SCAN_gap_without_the_coupling_eV": 4.76, "r²SCAN_gap_with_the_coupling_eV": 4.75, "valence_top_at": "near k = (0.46, 0.12, 0.67)", "conduction_bottom_at": "zone-boundary point k = (0.5, 0.5, 0)", "valence_spin_splitting_meV": 0, "valence_spin_splitting_coefficient_α_eV_Å": 0, "conduction_spin_splitting_meV": 0, "conduction_spin_splitting_coefficient_α_eV_Å": 0}, "ground_state": {"method": "r²SCAN", "program": "our DFT code", "energy_above_hull_meV_per_atom": 65, "magnetic_order": "none"}, "repeats": [{"of": "a study of the band edges with spin–orbit coupling", "report": ["VASP calculated the crystal again in r²SCAN with spin–orbit coupling, self-consistently and with no atom moved. VASP's levels were taken at the k-points of our DFT code's edges. The bands without the coupling are our DFT code's.", "Band gap with the coupling: 4.75 eV, indirect, from a point near k = (0.46, 0.12, 0.67) to the zone-boundary point k = (0.5, 0.5, 0). Here k is in the reciprocal axes of the conventional cell.", "Without the coupling, neither edge is a threefold level that lies clear of the other bands, so no split-off energy is given.", "The crystal has an inversion, which with time reversal keeps every level twofold, so no band's spins are split."]}], "notes_on_the_results": {"notes": ["Without the coupling, neither edge is a threefold level that lies clear of the other bands, so no split-off energy is given."]}, "run_times": {"this_property": ["Our DFT code, r²SCAN+SOC single point with band energies (11 atoms, 60 k-points, with a search for the band edges over many further k-points): 12 s on 16 vCPUs (Intel Xeon)."]}}